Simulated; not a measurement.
{"formula": "CuFeBr4", "space_group": "I-4", "property": "orbital make-up of the electronic states", "method": {"name": "r²SCAN+U+rVV10 (U = 2.5 eV on Fe), with Löwdin's projections of the states", "program": "our DFT code", "known_error": "In our tests on eleven compounds of Cr to Ni, VASP's U, which acts on other orbitals than our DFT code's, gave the d states 1 to 9 points more of the valence edge, in one made the lowest empty state another band's, and moved the d states' centre up by up to 0.4 eV and the anion's p down by up to 0.6 in the five where those were compared, while another choice of orbitals often changes a share by 10 to 60% of itself."}, "notes": ["Our DFT code projects the states on free atoms' orbitals, made orthogonal by Löwdin's method, and our own script averages over energy, so counts and shares are approximate.", "A shell's centre is the mean energy of the middle 80% of its filled states, over all its element's atoms, and its marks are the means around their 10% and 90% points. Its count includes its share of the bonds, so a formally empty shell has one too.", "Energies are from the valence-band top, and states are counted down to −12 eV, or −17 for Br 4p. A shell may have gaps between its marks, so its centre is a mean and needn't be a level. Weight in a distant band can pull a mark far out, and the centre too.", "The U lowers the filled states of the shell that it acts on and raises the empty ones, so these figures depend on its size.", "The shares of the highest filled and the lowest empty state are means over any states that are degenerate with them. Those within 0.3 eV can differ, since a flatter band nearby can outweigh that state.", "The rest of the states lies in shells that aren't named, such as most elements' outer s, or in no orbital, as between the atoms. Most metals' empty p shells aren't projected on, so their neighbours' counts and shares take in part of that weight.", "These states are calculated without spin–orbit coupling, which would split Br 4p.", "The remaining notes are on the crystal's structure and ground state.", "r²SCAN binds monovalent Cu in halides too weakly against divalent Cu and the metal, by 0.3 to 0.5 eV for each Cu atom in our tests against measurement. So it makes the real CuCl, CuBr and CuI unstable, and halides with less Cu too stable.", "In our tests on five chlorides and bromides, the gap in r²SCAN with a U was up to 1.5 eV too narrow.", "r²SCAN+U+rVV10 can choose the wrong magnetic order, or give one to a crystal that really has none."], "structure": {"cell": {"a": 5.586, "c": 10.676}, "sites": [["Cu", "2a", 0, 0, 0], ["Fe", "2c", 0, 0.5, 0.25], ["Br", "8g", 0.253, 0.2563, 0.1251]], "relaxed_in": "r²SCAN+U+rVV10 (U = 2.5 eV on Fe)", "starting_structure": "a calculated one from the Open Quantum Materials Database"}, "values": {"filled_shells": {"Cu 3d": {"electrons_per_atom": 9.8, "centre_eV": -0.8, "lower_mark_eV": -2.9, "upper_mark_eV": -0.1}, "Fe 3d": {"electrons_per_atom": 6.0, "centre_eV": -6.14, "lower_mark_eV": -6.9, "upper_mark_eV": -1.9}, "Br 4p": {"electrons_per_atom": 5.5, "centre_eV": -2.89, "lower_mark_eV": -4.6, "upper_mark_eV": -1.1}}, "shares_within_0.3_eV_of_the_valence_band_top_percent": {"Cu 3d": 66, "Br 4p": 29, "Fe 3d": 3, "the rest": 2}, "shares_within_0.3_eV_of_the_conduction_band_bottom_percent": {"Fe 3d": 73, "Br 4p": 20, "Cu 3d": 4, "the rest": 3}, "shares_of_the_highest_filled_state_percent": {"Cu 3d": 67, "Br 4p": 32, "the rest": 1}, "shares_of_the_lowest_empty_state_percent": {"Fe 3d": 72, "Br 4p": 21, "Cu 3d": 4, "the rest": 3}}, "ground_state": {"method": "r²SCAN+U+rVV10", "program": "our DFT code", "energy_above_hull_meV_per_atom": 70, "magnetic_order": "antiferromagnetic"}, "run_times": {"this_property": ["Our DFT code, r²SCAN+U+rVV10 single point with density of states (12 atoms, 75 k-points, 600-point k-mesh for the density of states, spin-polarised): 67 s on 16 vCPUs (Intel Xeon)."]}}